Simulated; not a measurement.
{"formula": "MnFe4Zn", "space_group": "P-3m1", "property": "magnetocrystalline anisotropy and orbital moments", "method": {"name": "r²SCAN with spin–orbit coupling, in the projected form, by second variation, summed by tetrahedra", "program": "dft", "known_error": "On 20 ferromagnetic metals in our tests, given their measured structures and orders, it had the measured easy direction for 16 and the anisotropy constant within a factor of two for 10, but another order can reverse its sign. r²SCAN has no unique form for spins that can tilt. On 60 random magnets with small cells, in the DFT code but with smearing, older PAW data and coarser k-meshes, the spin–orbit part in its multicollinear form, which we trust less, differed from the projected form's by a median of 21%, and had the other sign for 6. In the projected form, second variation came within 10% of self-consistent runs for 56 of the 58 of those that had both."}, "notes": ["These values belong to the calculated collinear order, which may well not be the real one, and another order would have others.", "The anisotropy is for 0 K, and includes the dipolar energy. We haven't tested the orbital moments against measurements.", "An element's sites are numbered as they come in the structure.", "The remaining notes are on the crystal's structure and ground state.", "r²SCAN puts the magnetic metals Cr, Fe and Co too low in energy beside many of their compounds, so one that has been made can seem unstable, most of all where that element is among its competing phases.", "r²SCAN can give a metal moments that are too large, or that the real one lacks, and can choose the wrong order."], "values": {"anisotropy_constant_MJ_per_m3": -0.47, "anisotropy_energy_meV_per_magnetic_atom": -0.043, "easy_plane_at_right_angles_to": "c", "direction_is_clear_of_the_k_point_error": true, "field_that_turns_it_out_of_the_plane_T": 0.55, "spin_magnetisation_T": 2.15, "orbital_moments_μB": {"spins along c": {"Mn": 0.002, "Fe1": 0.047, "Fe2": 0.051, "Zn": -0.002}, "spins along a": {"Mn": 0.003, "Fe1": 0.046, "Fe2": 0.048, "Zn": -0.003}}}, "structure": {"cell": {"a": 4.137, "c": 4.996}, "sites": [["Mn", "1a", 0, 0, 0], ["Fe", "2d", "1/3", "2/3", 0.1759], ["Fe", "2d", "1/3", "2/3", 0.6817], ["Zn", "1b", 0, 0, 0.5]], "relaxed_in": "r²SCAN", "starting_structure": "a calculated one from the Alexandria database"}, "ground_state": {"method": "r²SCAN", "program": "dft", "energy_above_hull_meV_per_atom": 88, "magnetic_order": "ferromagnetic"}, "notes_on_the_results": {"notes": ["Spin–orbit coupling is added to the collinear state by second variation. In r²SCAN the spin moments within atomic spheres are Mn 3.47, Fe1 2.66, Fe2 2.76, Zn −0.09 μB. The magnetic atoms are taken to be those of Mn, Fe1 and Fe2.", "The spins lie in the plane at right angles to c. Along c they cost 0.043 meV per magnetic atom more, so K = −0.47 MJ/m³, to within about 0.02 from the k-points and how they are summed.", "In meV per magnetic atom, the energy along a less that along c is made of −0.0273 from spin–orbit coupling in second variation with smearing, −0.0038 from removing the smearing and −0.0123 from the dipolar fields between the atoms (without a sample's shape). Half the change in each element's spin–orbit energy is Mn +0.0020, Fe −0.0139, Zn −0.0151. That splits what two elements cause together equally between them, and would add up to the first part if second order were exact.", "Orbital moments are means over a site's atoms, projected on orthogonalised (Löwdin) atomic orbitals, in second variation, and positive where parallel to the atom's spin.", "As a magnet it has no easy axis, and so no magnetic hardness.", "The dipolar part is summed over the spin density of the run without spin–orbit coupling. It leaves out each atom's field on itself, taking an atom to be all the points that lie nearest to it. With touching spheres as the atoms, it would be −0.0126 meV per magnetic atom, in place of −0.0123.", "In its projected form, r²SCAN sees the spin density only along the direction that is being tested, so a tilt of the spins away from that direction has no exchange field.", "The finest k-mesh has 3,888 points. The directions' energies are summed on it by tetrahedra, which have no smearing but converge more slowly with the k-mesh. The density, the spin and orbital moments and the elements' shares have a Gaussian smearing of 0.1 eV. The PAW data and the cutoff, of 561 eV, are the defaults of the DFT code."]}, "run_times": {"this_property": ["r²SCAN single point (6 atoms, 486 k-points, spin-polarised): 10 s on 4 vCPUs (Intel Xeon).", "NumPy and SciPy, dipolar sum over the spin density: 2 s on 4 vCPUs (Intel Xeon).", "r²SCAN single point with force-theorem magnetic anisotropy, continued from the converged state (6 atoms, 486 k-points, 3,888-point k-mesh for the non-self-consistent bands, spin-polarised): 88 s on 4 vCPUs (Intel Xeon).", "Together these used 6.7 vCPU-minutes."]}}